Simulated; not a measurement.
{"material": "amorphous Si₀.₉B₀.₁O₁.₉₅ on monolayer WSe₂", "family": "amorphous insulators on monolayer channels", "design": {"channel": "WSe2", "host": "Si", "guest": "B", "share": 0.1, "nitrogen": 0}, "what": "one periodic stack of amorphous Si₀.₉B₀.₁O₁.₉₅ and monolayer WSe₂, with two interfaces", "formula": "W12B4H8O90Se24Si40", "method": "A stack is periodic, with one perfect trigonal prismatic sheet of 12 formula units between the two faces of a film of the insulator. The film was melted and quenched alone by the learned potential PET-MAD, with every mass set to 25 u, and four hydrogens on each face, which extra anions balance (two H₂O in an oxide). Restraints kept it within 21 Å, the anions apart, and each hydrogen on an anion near its face. That potential, with D3's dispersion, laid the sheet on the film and set the stack's height. Then r²SCAN+rVV10 relaxed its atoms for up to about eight steps at Γ, and r²SCAN at one other k-point lined up the sheet and the film's middle by the potentials at their atoms. The insulator's edges are medians over 6 cells of the glass alone, which PET-MAD quenched and r²SCAN relaxed. They are from PBE0 with 1/ε∞ of exact exchange, in one snapshot of PET-MAD's zero-point and 300 K vibrations. The sheet is cut from the 2H crystal, as r²SCAN+rVV10 relaxes that. Its edges are the free sheet's in HSE06, each moved as spin–orbit coupling moves r²SCAN's. The code is our DFT code, but for the crystal, the spin–orbit shifts and the glass's ε∞, which are VASP's.", "check_against_measurements": {"summary": "This method failed its check, against 20 barriers for holes by photoemission on MoS₂ and WS₂ of one or more layers. A change of insulator was 1.31 eV off (root mean square), where 0.5 was allowed and predicting no change gives 1.28. The values were 1.0 eV off, and the worst, one each of TiO₂ and ZnO, 2.5 eV. Three changes of channel on silica were 0.95 eV off, against 0.57. Six conduction edges by internal photoemission were from 0.4 eV too low to 1.4 eV too high. These figures are from before hydrogen was tethered to the anions in the melt. The channel's gap, which the barrier for electrons subtracts, is unchecked, as are the density, the permittivity and the bonds.", "properties": {}}, "caveats": ["The barriers rest on the dipoles of the film's faces, which the potential and the assumed amount of hydrogen set, and the standard errors leave that out. The potential feels no long-range field, and nothing keeps a film unpolarised. So a stack's barriers are for the film's middle, between faces whose own can differ by 2 eV. An insulator that is grown on a sheet may meet it quite differently, and its screening of the sheet's gap isn't included.", "A stack has a gap if r²SCAN gives it over 0.3 eV at its one k-point. The others are averaged in, and the mean is unsound if they are the majority.", "By our own rule, a cell is partly crystallised if its cations' strongest Bragg peak is over half a perfect crystal's. Glassy ones have 0.15 to 0.4 of it, and some lie between.", "The hybrid's gaps of these glasses can miss those of real films by about 2 eV either way. Silica's is 9.9 eV against a measured 8.9 (Afanas'ev and Stesmans, 2000).", "The quick quench leaves defects in some films, such as molecules of water, or silicon with under four anions."], "against_photoemission": "This very pair wasn't compared. In the check's SiO₂ on multilayer WSe₂, the insulator's conduction edge over the channel's valence edge is 0.41 eV below one group's measured value. This design may miss by another amount.", "this_stack": {"electron_barrier_ev": 2.08, "hole_barrier_ev": 6.178, "r2scan_gap_at_one_k_point_ev": 2.303}, "mean_of_all_stacks": {"electron_barrier_ev": 2.631, "hole_barrier_ev": 5.627, "percent_with_a_gap": 93.75}, "partly_crystallised": false, "strongest_bragg_peak_of_the_cations": 0.21, "closest_pair_across_without_hydrogen": {"atoms": "Se–O", "angstrom": 3.15}, "hydrogens_on_no_anion": 0, "oxygens_with_two_or_more_hydrogens": 1, "silicons_with_under_four_anions": 0, "quench_ps": 13.8, "structure_from_learned_potential": {"lattice_angstrom": [[11.424, 0.0, 0.0], [-5.712, 9.894, 0.0], [0.0, 0.0, 27.336]], "sites_fractional": [["W", 0.1661, 0.6804, 0.0572], ["Se", 0.8316, 0.3443, 0.9972], ["Se", 0.8335, 0.3452, 0.1189], ["W", 0.3322, 0.0111, 0.0584], ["Se", 0.9984, 0.6781, 0.9965], ["Se", 0.9998, 0.6786, 0.1187], ["W", 0.1652, 0.1773, 0.0578], ["Se", 0.8318, 0.8439, 0.997], ["Se", 0.8326, 0.8446, 0.1192], ["W", 0.3335, 0.5128, 0.0579], ["Se", 0.9991, 0.1776, 0.9969], ["Se", 0.9979, 0.1775, 0.1179], ["W", 0.4993, 0.8447, 0.0587], ["Se", 0.1668, 0.5121, 0.9969], ["Se", 0.1657, 0.5143, 0.1172], ["W", 0.4996, 0.3453, 0.0589], ["Se", 0.1662, 0.0114, 0.9971], ["Se", 0.165, 0.011, 0.1188], ["W", 0.6657, 0.6779, 0.0585], ["Se", 0.3332, 0.3451, 0.9976], ["Se", 0.3311, 0.3447, 0.1187], ["W", 0.8321, 0.0101, 0.0581], ["Se", 0.4999, 0.679, 0.9976], ["Se", 0.4988, 0.6785, 0.1196], ["W", 0.666, 0.1781, 0.0586], ["Se", 0.3347, 0.8467, 0.9972], ["Se", 0.3323, 0.8446, 0.1192], ["W", 0.8325, 0.5119, 0.058], ["Se", 0.4992, 0.1793, 0.9984], ["Se", 0.499, 0.1773, 0.1193], ["W", 0.9987, 0.8443, 0.0578], ["Se", 0.665, 0.5111, 0.9976], ["Se", 0.6667, 0.5119, 0.1195], ["W", 0.9989, 0.345, 0.0575], ["Se", 0.6662, 0.011, 0.9982], ["Se", 0.6658, 0.0111, 0.1195], ["O", 0.4597, 0.287, 0.6351], ["O", 0.8616, 0.0419, 0.3624], ["O", 0.9791, 0.0452, 0.7077], ["Si", 0.1753, 0.9686, 0.5652], ["Si", 0.8364, 0.9158, 0.7238], ["Si", 0.1798, 0.8641, 0.7551], ["O", 0.7246, 0.4309, 0.6782], ["O", 0.2139, 0.2792, 0.6145], ["O", 0.4898, 0.8747, 0.2303], ["O", 0.908, 0.455, 0.3277], ["O", 0.0828, 0.6202, 0.5565], ["O", 0.3125, 0.8447, 0.6314], ["Si", 0.7227, 0.6568, 0.377], ["Si", 0.891, 0.7836, 0.4691], ["Si", 0.6288, 0.7175, 0.5313], ["O", 0.1503, 0.4781, 0.6154], ["O", 0.778, 0.97, 0.7664], ["Si", 0.8484, 0.1196, 0.5581], ["Si", 0.6757, 0.393, 0.7338], ["O", 0.6098, 0.2018, 0.4705], ["Si", 0.7118, 0.9098, 0.3597], ["O", 0.2297, 0.5206, 0.7541], ["Si", 0.9938, 0.1741, 0.3439], ["O", 0.898, 0.4228, 0.6145], ["O", 0.8858, 0.8709, 0.8466], ["Si", 0.1055, 0.725, 0.513], ["Si", 0.9353, 0.8099, 0.803], ["Si", 0.2989, 0.2139, 0.636], ["O", 0.5329, 0.7841, 0.7999], ["O", 0.7274, 0.7796, 0.3461], ["O", 0.2106, 0.8836, 0.5268], ["O", 0.2595, 0.3252, 0.2793], ["Si", 0.7623, 0.4226, 0.3492], ["Si", 0.5166, 0.8261, 0.4516], ["Si", 0.1457, 0.3538, 0.5854], ["Si", 0.6395, 0.9435, 0.79], ["O", 0.5621, 0.5584, 0.5408], ["O", 0.4919, 0.6202, 0.8763], ["O", 0.7712, 0.7693, 0.5039], ["O", 0.3678, 0.1889, 0.3209], ["O", 0.1645, 0.6879, 0.4661], ["O", 0.7668, 0.3902, 0.4068], ["O", 0.9895, 0.2551, 0.5706], ["Si", 0.5028, 0.9181, 0.2838], ["O", 0.0764, 0.6487, 0.6518], ["O", 0.3995, 0.3857, 0.8054], ["O", 0.2859, 0.6406, 0.8393], ["O", 0.2358, 0.1526, 0.6886], ["B", 0.5668, 0.9785, 0.8777], ["O", 0.695, 0.4638, 0.4876], ["Si", 0.0276, 0.0658, 0.495], ["O", 0.8223, 0.4599, 0.7625], ["O", 0.518, 0.3268, 0.417], ["O", 0.6256, 0.9329, 0.3187], ["O", 0.3753, 0.4112, 0.4621], ["O", 0.237, 0.203, 0.8714], ["O", 0.5791, 0.0058, 0.7522], ["Si", 0.4581, 0.4275, 0.413], ["O", 0.3628, 0.7783, 0.3168], ["Si", 0.6777, 0.8941, 0.6282], ["O", 0.0079, 0.3102, 0.3696], ["Si", 0.9632, 0.5755, 0.7877], ["Si", 0.4975, 0.1879, 0.2961], ["Si", 0.6228, 0.459, 0.5397], ["O", 0.1297, 0.1632, 0.3527], ["Si", 0.2175, 0.6156, 0.4297], ["O", 0.912, 0.6626, 0.8198], ["O", 0.5518, 0.0709, 0.9042], ["O", 0.5402, 0.8961, 0.641], ["O", 0.0907, 0.8629, 0.6083], ["O", 0.8603, 0.8023, 0.7511], ["O", 0.994, 0.2048, 0.2851], ["B", 0.4406, 0.9257, 0.6491], ["O", 0.5727, 0.2294, 0.7437], ["Si", 0.5804, 0.0869, 0.5105], ["Si", 0.4911, 0.2034, 0.5875], ["Si", 0.4469, 0.7186, 0.85], ["Si", 0.2271, 0.3743, 0.4799], ["O", 0.1047, 0.045, 0.5412], ["O", 0.9926, 0.9437, 0.4574], ["Si", 0.2412, 0.2832, 0.8222], ["Si", 0.6481, 0.344, 0.4473], ["Si", 0.7487, 0.4013, 0.6227], ["O", 0.4751, 0.0384, 0.3018], ["O", 0.6396, 0.2967, 0.3213], ["O", 0.4992, 0.3057, 0.5438], ["O", 0.6434, 0.2471, 0.6084], ["O", 0.1194, 0.2145, 0.4711], ["O", 0.0975, 0.9078, 0.7924], ["B", 0.2489, 0.4299, 0.7281], ["O", 0.7405, 0.5522, 0.342], ["O", 0.5289, 0.7362, 0.4944], ["Si", 0.0431, 0.4528, 0.3436], ["O", 0.1395, 0.5826, 0.3775], ["O", 0.5109, 0.947, 0.4795], ["O", 0.6404, 0.8856, 0.413], ["O", 0.5033, 0.2233, 0.2381], ["O", 0.1298, 0.3626, 0.2076], ["O", 0.9655, 0.7171, 0.4984], ["O", 0.8423, 0.7124, 0.4167], ["B", 0.4554, 0.4305, 0.7591], ["O", 0.2997, 0.0966, 0.5962], ["O", 0.1706, 0.3735, 0.8335], ["O", 0.1022, 0.6976, 0.7609], ["O", 0.665, 0.0215, 0.8423], ["O", 0.3778, 0.7275, 0.4195], ["O", 0.1879, 0.4719, 0.4502], ["Si", 0.2803, 0.2614, 0.3298], ["Si", 0.4866, 0.0663, 0.7348], ["O", 0.6452, 0.7894, 0.5837], ["O", 0.7972, 0.0391, 0.6094], ["Si", 0.1254, 0.1689, 0.721], ["O", 0.4797, 0.8441, 0.8869], ["O", 0.157, 0.8812, 0.698], ["Si", 0.1609, 0.8107, 0.648], ["O", 0.3412, 0.9725, 0.7641], ["O", 0.7298, 0.4997, 0.5844], ["O", 0.1641, 0.1763, 0.7784], ["Si", 0.0518, 0.5419, 0.6087], ["O", 0.8871, 0.0455, 0.5158], ["O", 0.5844, 0.4599, 0.75], ["O", 0.3771, 0.4445, 0.7237], ["O", 0.0273, 0.4934, 0.8151], ["O", 0.2348, 0.4122, 0.5366], ["O", 0.5788, 0.5815, 0.4057], ["O", 0.1393, 0.3161, 0.7097], ["O", 0.461, 0.0358, 0.6767], ["O", 0.1327, 0.4689, 0.2942], ["O", 0.4776, 0.0742, 0.5537], ["Si", 0.1754, 0.5074, 0.8102], ["O", 0.7351, 0.857, 0.6772], ["Si", 0.1291, 0.3407, 0.2656], ["O", 0.7275, 0.1312, 0.5334], ["O", 0.3595, 0.3882, 0.3663], ["H", 0.196, 0.3497, 0.1901], ["H", 0.5372, 0.3161, 0.2292], ["H", 0.31, 0.6935, 0.2994], ["H", 0.3672, 0.762, 0.3519], ["H", 0.8571, 0.8189, 0.8763], ["H", 0.6197, 0.1616, 0.8957], ["H", 0.4808, 0.5433, 0.8577], ["H", 0.2193, 0.1122, 0.866]]}, "structure_after_r2scan": {"lattice_angstrom": [[11.424, 0.0, 0.0], [-5.712, 9.894, 0.0], [0.0, 0.0, 27.336]], "sites_fractional": [["W", 0.1247, 0.7002, 0.0504], ["Se", 0.7904, 0.3654, 0.9895], ["Se", 0.7911, 0.366, 0.1118], ["W", 0.2908, 0.0325, 0.0505], ["Se", 0.9574, 0.6993, 0.9893], ["Se", 0.9576, 0.6994, 0.1115], ["W", 0.1234, 0.1988, 0.0502], ["Se", 0.7897, 0.8652, 0.9895], ["Se", 0.7907, 0.8655, 0.1119], ["W", 0.2907, 0.5336, 0.0509], ["Se", 0.9568, 0.1988, 0.9893], ["Se", 0.9569, 0.1989, 0.1115], ["W", 0.4575, 0.8661, 0.0514], ["Se", 0.1245, 0.533, 0.9894], ["Se", 0.1234, 0.5337, 0.1116], ["W", 0.4583, 0.3661, 0.0506], ["Se", 0.1239, 0.0322, 0.9894], ["Se", 0.1238, 0.0325, 0.1115], ["W", 0.6235, 0.6989, 0.051], ["Se", 0.2913, 0.3672, 0.9897], ["Se", 0.2911, 0.3656, 0.1109], ["W", 0.7909, 0.0322, 0.0509], ["Se", 0.4569, 0.6998, 0.9904], ["Se", 0.4573, 0.6995, 0.1126], ["W", 0.6244, 0.199, 0.0509], ["Se", 0.2921, 0.8665, 0.9895], ["Se", 0.2905, 0.8662, 0.1121], ["W", 0.7908, 0.5324, 0.0505], ["Se", 0.4578, 0.1998, 0.9897], ["Se", 0.4574, 0.199, 0.1117], ["W", 0.9571, 0.8657, 0.0505], ["Se", 0.6241, 0.5329, 0.9895], ["Se", 0.6246, 0.5324, 0.1118], ["W", 0.9575, 0.366, 0.0505], ["Se", 0.6248, 0.032, 0.9905], ["Se", 0.6245, 0.0327, 0.1125], ["O", 0.467, 0.278, 0.6386], ["O", 0.875, 0.0377, 0.3647], ["O", 0.9898, 0.0452, 0.7137], ["Si", 0.1843, 0.9616, 0.5673], ["Si", 0.8478, 0.9158, 0.7306], ["Si", 0.198, 0.8573, 0.7553], ["O", 0.7404, 0.431, 0.6789], ["O", 0.2183, 0.2666, 0.6192], ["O", 0.509, 0.8722, 0.2343], ["O", 0.9225, 0.4514, 0.3323], ["O", 0.1001, 0.6155, 0.5577], ["O", 0.3213, 0.8347, 0.631], ["Si", 0.7323, 0.6491, 0.3797], ["Si", 0.8998, 0.7733, 0.4727], ["Si", 0.6424, 0.7116, 0.5369], ["O", 0.1605, 0.4688, 0.6166], ["O", 0.7894, 0.9673, 0.7743], ["Si", 0.8571, 0.1112, 0.5609], ["Si", 0.6937, 0.388, 0.7347], ["O", 0.6195, 0.198, 0.4744], ["Si", 0.7254, 0.9049, 0.3639], ["O", 0.2543, 0.5198, 0.758], ["Si", 0.0064, 0.169, 0.3444], ["O", 0.9088, 0.4174, 0.6136], ["O", 0.9215, 0.873, 0.8514], ["Si", 0.1201, 0.7206, 0.5145], ["Si", 0.9567, 0.8064, 0.8059], ["Si", 0.306, 0.203, 0.6399], ["O", 0.5367, 0.7875, 0.801], ["O", 0.7409, 0.775, 0.35], ["O", 0.2228, 0.8796, 0.5288], ["O", 0.2661, 0.3203, 0.2773], ["Si", 0.7746, 0.4173, 0.3517], ["Si", 0.5319, 0.8215, 0.4559], ["Si", 0.1554, 0.3425, 0.5879], ["Si", 0.6445, 0.9452, 0.7897], ["O", 0.5665, 0.5507, 0.5442], ["O", 0.5229, 0.6439, 0.88], ["O", 0.7838, 0.758, 0.5096], ["O", 0.3822, 0.1896, 0.3166], ["O", 0.18, 0.6872, 0.4672], ["O", 0.7752, 0.3843, 0.4097], ["O", 0.9993, 0.2469, 0.5721], ["Si", 0.5176, 0.9158, 0.2874], ["O", 0.0864, 0.6391, 0.653], ["O", 0.4181, 0.3789, 0.8094], ["O", 0.2985, 0.6328, 0.8441], ["O", 0.2447, 0.142, 0.6927], ["B", 0.5485, 0.9869, 0.872], ["O", 0.6965, 0.457, 0.4891], ["Si", 0.0343, 0.0566, 0.4973], ["O", 0.8412, 0.4535, 0.7623], ["O", 0.5236, 0.3159, 0.418], ["O", 0.6319, 0.9244, 0.3256], ["O", 0.3805, 0.401, 0.4617], ["O", 0.267, 0.2035, 0.8758], ["O", 0.5974, 0.9974, 0.7432], ["Si", 0.4647, 0.4175, 0.4126], ["O", 0.3705, 0.7736, 0.3172], ["Si", 0.6905, 0.8889, 0.6329], ["O", 0.0233, 0.3045, 0.3719], ["Si", 0.9819, 0.5693, 0.7881], ["Si", 0.5143, 0.1852, 0.2957], ["Si", 0.6272, 0.4512, 0.5417], ["O", 0.1423, 0.1566, 0.3511], ["Si", 0.2324, 0.6092, 0.4332], ["O", 0.9303, 0.6563, 0.8198], ["O", 0.5076, 0.0697, 0.8913], ["O", 0.5495, 0.8879, 0.6408], ["O", 0.0984, 0.8528, 0.6094], ["O", 0.8749, 0.8023, 0.7559], ["O", 0.0021, 0.2011, 0.2862], ["B", 0.4501, 0.9184, 0.6476], ["O", 0.5904, 0.223, 0.7416], ["Si", 0.5893, 0.0808, 0.5134], ["Si", 0.5, 0.1965, 0.591], ["Si", 0.4595, 0.7257, 0.8531], ["Si", 0.2348, 0.3639, 0.4822], ["O", 0.114, 0.0385, 0.5434], ["O", 0.9992, 0.9335, 0.4603], ["Si", 0.2603, 0.2768, 0.8268], ["Si", 0.6541, 0.3369, 0.4491], ["Si", 0.7608, 0.3982, 0.6235], ["O", 0.4911, 0.0365, 0.3056], ["O", 0.6527, 0.2919, 0.3239], ["O", 0.505, 0.2976, 0.5473], ["O", 0.654, 0.2435, 0.6106], ["O", 0.1243, 0.2047, 0.4729], ["O", 0.1172, 0.9015, 0.7925], ["B", 0.2699, 0.426, 0.7327], ["O", 0.7533, 0.5472, 0.3446], ["O", 0.548, 0.7413, 0.5014], ["Si", 0.058, 0.4473, 0.3461], ["O", 0.1581, 0.5757, 0.3804], ["O", 0.5203, 0.943, 0.4812], ["O", 0.6583, 0.88, 0.4185], ["O", 0.5333, 0.2187, 0.2379], ["O", 0.126, 0.3633, 0.208], ["O", 0.9782, 0.7093, 0.501], ["O", 0.8479, 0.7005, 0.421], ["B", 0.4739, 0.4231, 0.7635], ["O", 0.3071, 0.0877, 0.5993], ["O", 0.1879, 0.3667, 0.8357], ["O", 0.1217, 0.6909, 0.7614], ["O", 0.65, 0.0333, 0.8372], ["O", 0.3944, 0.7161, 0.4249], ["O", 0.1941, 0.4653, 0.4564], ["Si", 0.291, 0.2573, 0.3271], ["Si", 0.5033, 0.0608, 0.7312], ["O", 0.6645, 0.78, 0.5904], ["O", 0.8083, 0.0333, 0.6126], ["Si", 0.1394, 0.1639, 0.7265], ["O", 0.4823, 0.8537, 0.886], ["O", 0.1698, 0.873, 0.6985], ["Si", 0.1706, 0.801, 0.6487], ["O", 0.3609, 0.965, 0.7619], ["O", 0.7382, 0.4941, 0.5852], ["O", 0.1812, 0.1687, 0.7832], ["Si", 0.064, 0.5344, 0.6094], ["O", 0.8937, 0.0345, 0.519], ["O", 0.6032, 0.4521, 0.7542], ["O", 0.3963, 0.437, 0.7278], ["O", 0.0441, 0.4861, 0.8156], ["O", 0.248, 0.3955, 0.5397], ["O", 0.5864, 0.5718, 0.4071], ["O", 0.1576, 0.3127, 0.7153], ["O", 0.4704, 0.032, 0.673], ["O", 0.1436, 0.4638, 0.2962], ["O", 0.4873, 0.0674, 0.5572], ["Si", 0.1933, 0.5013, 0.8135], ["O", 0.7458, 0.8589, 0.6838], ["Si", 0.135, 0.3368, 0.2647], ["O", 0.7357, 0.1227, 0.5366], ["O", 0.3698, 0.3815, 0.3652], ["H", 0.1857, 0.3549, 0.185], ["H", 0.4908, 0.2625, 0.2219], ["H", 0.3213, 0.6934, 0.297], ["H", 0.3728, 0.7478, 0.351], ["H", 0.8789, 0.8212, 0.8803], ["H", 0.5589, 0.1614, 0.8798], ["H", 0.5067, 0.5592, 0.8666], ["H", 0.2016, 0.11, 0.8815]]}, "definitions": "The barrier for holes is the channel's valence edge less the insulator's, and that for electrons is the insulator's conduction edge less the channel's. By our own rule, the glass's valence edge passes over one filled level for every 20 anions, which in oxides usually puts it 0.2 to 0.7 eV under the highest, and with nitrogen can put it further. Its conduction edge passes over up to as many empty levels that are spread over fewer than ten atoms.", "run_times": ["r²SCAN and HSE06 on the channel in our DFT code, 2 runs (3 to 12 atoms): 24 to 45 s each on 16 vCPUs (AMD EPYC, Intel Xeon).", "melt, quench and vibrations of the glass with PET-MAD, 6 runs (118 atoms): 2,269 to 2,342 s each on 4 vCPUs (AMD EPYC).", "r²SCAN relaxation of the glass in our DFT code, 6 runs (118 atoms): 123 to 298 s each on 16 vCPUs (AMD EPYC).", "levels of the glass in our DFT code, once with HSE06 and twice with dielectric-dependent PBE0, 6 runs (118 atoms): 240 to 403 s each on 16 vCPUs (AMD EPYC, Intel Xeon).", "melt and quench of the film with PET-MAD, 16 runs (142 atoms): 2,464 to 4,456 s each on 4 vCPUs (AMD EPYC).", "relaxation of the sheet on the film with PET-MAD and D3, 16 runs (178 atoms): 464 to 859 s each on 4 vCPUs (AMD EPYC).", "r²SCAN+rVV10 relaxation of the stack in our DFT code, 16 runs (178 atoms): 74 to 267 s each on 16 vCPUs (AMD EPYC, Intel Xeon)."]}